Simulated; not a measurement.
{"material": "amorphous SiO₂/largely crystalline HfO₂ with an oxide layer of 50% Ge and 50% Pm", "family": "dipole layers between amorphous silica and largely crystalline hafnia", "design": {"dopant": "Pm", "codopant": "Ge", "share": 50}, "added_cations_1e14_per_cm2": {"Ge": 3.63, "Pm": 3.63}, "method": "Learned potentials made this structure. NEP89 quenched the two films, and PET-MAD relaxed them, and then, with every mass set to 25 u, melted the middle of the stack at 5000 K, held it at 3200 K for 4.5 ps, cooled it to 1400 K in 9 ps and then to 100 K, and relaxed it. r²SCAN in our DFT code at 500 eV (PAW, Γ point, dipole correction) then relaxed it for up to 12 steps, towards 0.12 eV/Å. Atoms tagged 0 stayed where the potentials put them, and those tagged 2 moved as one body. The undoped stacks' and crystalline oxides' values were calculated beforehand in our DFT code, with the same PAW files. A threshold shift is the vacuum step of a blank, which is the same stack with a layer of HfO₂, less this stack's. The learned potential is poor for open 4f shells, so it melted La in place of Pm, and only the DFT relaxation tells the two apart. There Pm is trivalent, with its 4f electrons held in the core, so their levels are left out of the gap.", "check_against_measurements": "This method missed its check: for six elements, differences between mean shifts were 0.32 V off, where 0.25 was allowed and predicting no change gives 0.44. That supports a large change's direction, and not its size. The other quantities are unchecked. No measured shift was compared for Ge. No measured shift was compared for Pm.", "limits": "There is no silicon channel, gate metal or fixed charge, and the layer was put at the interface by hand. The potentials have no explicit long-range electrostatics. PET-MAD's energies favour large dipoles more than r²SCAN's do, so it probably exaggerates differences between layers. The slab's free faces can set its gap. The melt's height is fixed by an assumed volume for each oxide, which the added thickness mostly repeats.", "note": "This is one small glass. Its step scatters from glass to glass by 0.6 to 1.2 V, depending on the layer, so only the mean of many is a prediction. A state's shares are as our DFT code divides it among the atoms, and another division would give other shares.", "caution": "Some of these results are doubtful; see the notes after them.", "zero_of_the_shifts": "The blank only adds HfO₂ to HfO₂, which should shift nothing, yet its vacuum step lies 0.26 ± 0.05 V from that of the stack with no layer, for an unknown cause. So the zero of these shifts is unsure by about that much, and those from the blank were mostly more negative than the measured ones. This layer's mean shift is negative from the blank and positive from the stack with no layer, so the calculation doesn't show which way it moves a threshold.", "threshold_shift_of_all_cells_V": {"mean": -0.233, "standard_error": 0.072, "cells": 126, "mean_from_the_stack_with_no_layer": 0.036}, "r2SCAN": {"vacuum_step_hafnia_less_silica_eV": -0.991, "slab_gap_eV": 3.329, "highest_filled_state_shares": {"Si": 0.0, "O": 0.95, "Hf": 0.05, "Pm": 0.01, "Ge": 0.0}, "lowest_empty_state_shares": {"Si": 0.06, "O": 0.56, "Hf": 0.02, "Pm": 0.04, "Ge": 0.33}, "threshold_shift_V": -0.517, "largest_force_left_eV_per_angstrom": 0.095, "dopants": {"Ge": {"effective_coordination_number": 4.08, "oxygen_bond_angstrom": 1.786, "share_of_its_oxygens_on_Si": 0.53, "share_of_its_oxygens_on_Hf": 0.2}, "Pm": {"effective_coordination_number": 5.27, "oxygen_bond_angstrom": 2.381, "share_of_its_oxygens_on_Si": 0.52, "share_of_its_oxygens_on_Hf": 0.61}}, "Si_O_Si_bridges": 38, "oxygens_on_one_Si": 20, "O_O_bonds": 0}, "structure_from_the_learned_potentials": {"cell_angstrom": [10.5, 10.5, 29.0], "elements": "Si O O O O O O Si O Si O O Si O Si Si O O O O O O O Si O Si Si Si O Si O O Si O Si O O O Si Si O O O O O O Si Si O O O O O O Si Si O O O O O Si Si O O O O Si O Si O Si O Hf Hf O Hf Hf Hf O O Hf Hf O O Hf Hf O Hf O O O O O O O Hf O Hf Hf O O O Hf O O O O O O Hf O O Hf O O O Hf O O O Hf O O O Hf O Hf O O O O O O O Hf Hf O Hf Hf O O O O Pm O Ge O O Pm O O O O Pm Ge Pm O O O O Ge O O O Ge", "tags": "0001010101010001011001101010100111000001011010011110001100101100101111101222212122212212112121222111122122112211111112222221122111212121122121111111111111111111111111", "positions_angstrom": [[4.192, 7.309, 6.194], [10.113, 2.678, 6.87], [5.676, 0.878, 5.072], [4.915, 4.735, 11.857], [7.445, 2.252, 6.577], [4.267, 8.301, 12.988], [2.158, 2.069, 6.348], [5.9, 7.768, 13.09], [2.629, 6.923, 5.966], [10.256, 2.478, 13.191], [1.363, 6.406, 8.294], [2.764, 5.971, 10.645], [7.486, 5.762, 8.528], [6.693, 7.176, 8.415], [5.198, 10.013, 5.891], [8.68, 0.225, 9.728], [8.448, 8.192, 6.327], [7.738, 5.484, 10.105], [8.94, 7.806, 10.822], [10.499, 6.681, 5.927], [5.989, 3.708, 5.204], [3.693, 3.489, 9.957], [1.156, 8.113, 10.047], [3.377, 1.341, 7.144], [10.071, 10.135, 10.443], [1.363, 6.176, 6.667], [0.382, 10.326, 14.878], [5.959, 2.256, 5.954], [9.332, 3.529, 14.003], [1.162, 3.162, 7.03], [6.44, 9.789, 6.912], [8.54, 5.892, 12.627], [1.338, 6.431, 9.91], [0.547, 0.445, 16.376], [8.837, 1.728, 7.175], [5.156, 6.067, 5.834], [8.263, 9.516, 8.73], [6.666, 4.734, 7.574], [5.213, 7.354, 9.032], [8.805, 5.9, 16.698], [4.788, 8.552, 5.288], [6.767, 2.687, 11.924], [4.975, 5.803, 9.486], [4.737, 2.256, 7.054], [7.626, 0.418, 10.954], [1.644, 3.34, 8.586], [6.424, 5.077, 5.98], [7.808, 1.47, 12.186], [9.335, 2.018, 11.942], [4.303, 2.344, 12.582], [1.203, 3.174, 12.8], [8.926, 6.031, 7.845], [8.643, 1.626, 8.782], [3.774, 10.405, 6.56], [5.492, 3.414, 12.641], [7.956, 6.598, 11.28], [4.245, 7.67, 7.791], [7.83, 5.786, 5.479], [4.771, 8.519, 10.06], [1.404, 4.589, 6.343], [8.96, 7.384, 17.297], [10.341, 8.6, 11.013], [8.938, 6.659, 6.334], [8.978, 0.225, 6.562], [9.526, 9.466, 14.694], [2.813, 1.052, 8.641], [0.282, 5.752, 10.878], [2.534, 2.399, 9.639], [2.276, 1.55, 11.032], [4.064, 4.977, 10.498], [2.517, 5.37, 14.566], [8.029, 9.513, 7.12], [6.802, 9.04, 13.487], [9.45, 1.687, 23.501], [4.202, 9.521, 22.4], [0.703, 8.082, 23.925], [5.951, 1.686, 23.502], [0.641, 2.125, 17.474], [9.45, 6.937, 23.5], [4.18, 9.755, 20.325], [2.452, 8.404, 22.108], [7.7, 9.524, 22.404], [2.451, 6.933, 23.497], [3.808, 4.482, 19.988], [0.697, 5.641, 23.867], [0.701, 4.27, 22.399], [9.547, 5.863, 19.827], [7.696, 5.643, 23.874], [2.432, 0.639, 19.778], [0.582, 7.091, 19.505], [7.702, 2.836, 23.928], [0.703, 9.855, 20.308], [5.951, 3.156, 22.112], [4.126, 8.579, 15.716], [7.702, 8.085, 23.928], [4.2, 8.082, 23.926], [7.699, 4.273, 22.402], [7.63, 9.775, 20.204], [7.579, 8.751, 18.199], [5.957, 0.671, 19.832], [2.623, 2.042, 18.076], [2.451, 3.154, 22.107], [4.199, 2.832, 23.926], [7.815, 4.926, 14.243], [7.696, 0.394, 23.876], [9.439, 0.434, 21.917], [0.984, 3.729, 16.4], [9.332, 9.781, 18.298], [0.703, 2.832, 23.925], [2.446, 0.429, 21.915], [2.403, 5.995, 19.819], [7.818, 7.103, 19.683], [4.267, 7.074, 20.14], [4.288, 3.161, 18.507], [3.062, 0.106, 13.15], [0.734, 4.679, 20.246], [0.646, 1.698, 19.503], [0.701, 9.52, 22.4], [9.449, 8.408, 22.112], [5.946, 0.433, 21.916], [0.697, 0.391, 23.869], [4.201, 4.271, 22.399], [2.447, 5.679, 21.915], [4.209, 1.766, 20.048], [3.793, 4.144, 16.715], [5.951, 6.934, 23.501], [5.945, 5.682, 21.914], [6.074, 6.071, 19.765], [2.615, 9.777, 18.291], [5.825, 7.306, 18.02], [4.201, 0.391, 23.872], [9.125, 4.911, 17.996], [5.952, 8.407, 22.113], [0.363, 1.088, 13.853], [9.438, 5.683, 21.915], [7.652, 3.247, 18.666], [9.437, 0.579, 19.803], [9.45, 3.158, 22.112], [2.451, 1.684, 23.499], [4.195, 8.531, 18.669], [4.2, 5.64, 23.871], [5.798, 9.812, 18.369], [7.772, 4.55, 20.275], [7.724, 1.832, 20.101], [0.564, 5.974, 13.21], [6.152, 6.578, 14.153], [3.349, 9.245, 14.346], [6.014, 2.092, 18.228], [2.832, 6.982, 18.038], [3.047, 9.546, 10.886], [6.096, 3.892, 14.06], [7.732, 0.913, 13.728], [5.953, 4.6, 18.426], [1.604, 9.199, 14.84], [4.881, 6.2, 16.108], [2.648, 1.963, 13.003], [0.749, 8.563, 17.706], [6.494, 7.233, 11.66], [7.338, 5.344, 16.189], [0.524, 8.334, 12.439], [9.172, 2.119, 17.976], [2.49, 3.909, 15.523], [7.292, 9.524, 16.256], [2.786, 2.334, 14.758], [9.563, 5.848, 15.256], [7.793, 9.87, 14.664]]}, "structure_after_r2SCAN": {"cell_angstrom": [10.5, 10.5, 29.0], "elements": "Si O O O O O O Si O Si O O Si O Si Si O O O O O O O Si O Si Si Si O Si O O Si O Si O O O Si Si O O O O O O Si Si O O O O O O Si Si O O O O O Si Si O O O O Si O Si O Si O Hf Hf O Hf Hf Hf O O Hf Hf O O Hf Hf O Hf O O O O O O O Hf O Hf Hf O O O Hf O O O O O O Hf O O Hf O O O Hf O O O Hf O O O Hf O Hf O O O O O O O Hf Hf O Hf Hf O O O O Pm O Ge O O Pm O O O O Pm Ge Pm O O O O Ge O O O Ge", "tags": "0001010101010001011001101010100111000001011010011110001100101100101111101222212122212212112121222111122122112211111112222221122111212121122121111111111111111111111111", "positions_angstrom": [[4.192, 7.309, 6.194], [10.113, 2.678, 6.87], [5.676, 0.878, 5.072], [4.804, 4.861, 11.858], [7.445, 2.252, 6.577], [4.165, 8.469, 12.879], [2.158, 2.069, 6.348], [5.798, 7.924, 12.908], [2.629, 6.923, 5.966], [10.165, 2.702, 12.927], [1.363, 6.406, 8.294], [2.723, 6.036, 10.603], [7.486, 5.762, 8.528], [6.693, 7.176, 8.415], [5.198, 10.013, 5.891], [8.651, 0.245, 9.715], [8.448, 8.192, 6.327], [7.732, 5.51, 10.099], [8.914, 7.904, 10.755], [10.499, 6.681, 5.927], [5.989, 3.708, 5.204], [3.663, 3.512, 9.971], [1.17, 8.209, 10.024], [3.377, 1.341, 7.144], [10.041, 10.21, 10.452], [1.363, 6.176, 6.667], [0.212, 10.63, 14.688], [5.959, 2.256, 5.954], [9.295, 3.736, 13.828], [1.162, 3.162, 7.03], [6.44, 9.789, 6.912], [8.459, 6.051, 12.546], [1.317, 6.513, 9.894], [0.222, 0.911, 16.111], [8.837, 1.728, 7.175], [5.156, 6.067, 5.834], [8.263, 9.516, 8.73], [6.666, 4.734, 7.574], [5.213, 7.354, 9.032], [8.668, 6.292, 16.484], [4.788, 8.552, 5.288], [6.582, 2.803, 11.698], [4.945, 5.8, 9.446], [4.737, 2.256, 7.054], [7.546, 0.482, 10.879], [1.644, 3.34, 8.586], [6.424, 5.077, 5.98], [7.68, 1.658, 11.994], [9.178, 2.264, 11.721], [4.193, 2.464, 12.588], [1.109, 3.364, 12.513], [8.926, 6.031, 7.845], [8.643, 1.626, 8.782], [3.774, 10.405, 6.56], [5.392, 3.511, 12.564], [7.903, 6.714, 11.186], [4.245, 7.67, 7.791], [7.83, 5.786, 5.479], [4.715, 8.539, 10.022], [1.404, 4.589, 6.343], [8.789, 7.756, 17.143], [10.328, 8.67, 10.978], [8.938, 6.659, 6.334], [8.978, 0.225, 6.562], [9.383, 9.729, 14.488], [2.813, 1.052, 8.641], [0.209, 5.883, 10.821], [2.527, 2.407, 9.625], [2.229, 1.55, 10.995], [3.999, 5.028, 10.47], [2.353, 5.62, 14.141], [8.029, 9.513, 7.12], [6.728, 9.201, 13.223], [9.087, 2.259, 23.122], [3.839, 10.093, 22.02], [0.34, 8.654, 23.545], [5.588, 2.258, 23.122], [0.288, 2.654, 17.114], [9.087, 7.509, 23.12], [3.832, 10.3, 19.91], [2.089, 8.976, 21.728], [7.337, 10.096, 22.024], [2.089, 7.505, 23.118], [3.514, 5.055, 19.665], [0.335, 6.213, 23.487], [0.338, 4.842, 22.019], [9.21, 6.448, 19.483], [7.333, 6.215, 23.494], [2.105, 1.189, 19.396], [0.251, 7.687, 19.337], [7.339, 3.408, 23.548], [0.368, 10.398, 19.877], [5.588, 3.728, 21.732], [3.979, 8.796, 15.633], [7.339, 8.657, 23.548], [3.838, 8.654, 23.546], [7.337, 4.845, 22.022], [7.27, 10.33, 19.85], [7.252, 9.222, 17.924], [5.601, 1.189, 19.448], [2.27, 2.607, 17.758], [2.088, 3.726, 21.727], [3.836, 3.404, 23.546], [7.724, 5.097, 14.116], [7.333, 0.966, 23.496], [9.076, 1.006, 21.537], [0.757, 4.223, 16.036], [8.958, 10.299, 17.963], [0.341, 3.404, 23.546], [2.084, 1.001, 21.536], [2.04, 6.559, 19.477], [7.442, 7.641, 19.4], [3.914, 7.639, 19.736], [3.952, 3.687, 18.208], [2.973, 0.24, 13.056], [0.392, 5.234, 19.881], [0.283, 2.248, 19.135], [0.339, 10.092, 22.02], [9.087, 8.98, 21.732], [5.583, 1.005, 21.536], [0.335, 0.963, 23.489], [3.838, 4.843, 22.019], [2.085, 6.251, 21.535], [3.87, 2.311, 19.718], [3.568, 4.598, 16.364], [5.588, 7.506, 23.121], [5.582, 6.254, 21.534], [5.696, 6.589, 19.427], [2.305, 10.35, 17.882], [5.529, 7.789, 17.686], [3.839, 0.963, 23.492], [8.988, 5.299, 17.759], [5.589, 8.979, 21.733], [0.288, 1.267, 13.52], [9.076, 6.255, 21.535], [7.314, 3.778, 18.293], [9.07, 1.149, 19.419], [9.088, 3.73, 21.732], [2.088, 2.256, 23.119], [3.845, 9.05, 18.209], [3.838, 6.212, 23.491], [5.491, 10.317, 17.986], [7.39, 5.1, 19.888], [7.375, 2.386, 19.73], [0.396, 6.135, 13.097], [6.034, 6.747, 13.991], [3.177, 9.44, 14.271], [5.662, 2.626, 17.88], [2.373, 7.554, 17.72], [3.037, 9.553, 10.917], [6.097, 3.967, 13.944], [7.589, 1.158, 13.546], [5.575, 5.153, 18.026], [1.454, 9.543, 14.832], [4.861, 6.478, 15.941], [2.503, 2.1, 12.87], [0.408, 9.15, 17.614], [6.424, 7.326, 11.508], [7.206, 5.638, 16.039], [0.507, 8.4, 12.407], [8.802, 2.608, 17.584], [2.296, 4.241, 15.192], [7.04, 9.774, 15.946], [2.522, 2.58, 14.609], [9.4, 6.182, 15.05], [7.65, 10.1, 14.401]]}, "notes_on_the_results": {"known_limit": "Where our DFT code holds a lanthanide's 4f shell in the core, it uses pslibrary's PAW files with an added f projector. That projector was set by agreement with VASP, so a repeat in VASP isn't wholly independent. "}, "run_times": ["melt and quench of 2 cells with the learned potential PET-MAD, 64 runs (166 atoms): 2,229 to 7,440 s each on 4 vCPUs (AMD EPYC, Intel Xeon).", "r²SCAN relaxation in our DFT code, 127 runs (166 atoms): 146 to 2,264 s each on 16 vCPUs (AMD EPYC, Intel Xeon).", "HSE06 single point in our DFT code, 4 runs (166 atoms): 524 to 1,050 s each on 16 vCPUs (AMD EPYC, Intel Xeon)."]}